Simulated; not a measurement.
{"material": "CuGa₂ on Ge(110)", "family": "metallic compounds on silicon and germanium", "design": {"semiconductor": "Ge", "face": "(110)", "contact": "CuGa2"}, "name": "CuGa₂ on Ge(110)", "semiconductor": "Ge", "semiconductor_face": "(110)", "contact": "CuGa2", "contact_structure": "relaxed from COD 1524302", "contact_space_group": "P4/mmm", "spin": "none, so any magnetic order is left out", "terminating_element": null, "segregated_element": null, "method": "Periodic cells of alternating semiconductor and contact, each with two interfaces and its own orientation of the contact, which takes the strain. The learned potential PET-MAD chose each cell's endings and arrangement. Our DFT code then relaxed all but the semiconductor's middle in r²SCAN (PAW, 480 eV). A barrier joins r²SCAN's Fermi level to the bulk's HSE06 band edges through the electrostatic potential in that middle, with spin–orbit coupling in the valence edge. It and the interface energy are means of the cell's two interfaces. The interface energy is against the bulk semiconductor and the strained contact, whose strain energy is the learned potential's, at the chemical potentials given, and against the pure element for any added atoms. A relaxation has settled once its forces are under 0.12 eV/Å and the next step promises under 0.03 eV, or once they are under 0.35 eV/Å and two steps have gained under 0.03 eV.", "check_against_measurements": {"summary": "This method failed its comparison with measurements on such contacts. Against published barriers of 12 compound contacts on Si and Ge, half of them sputtered nitrides and most with one reading, it was 0.30 eV off (root mean square). The difference between two contacts was 0.36 eV off, which is worse than the 0.26 eV of predicting none, and had the right sign in only 7 of 18 pairs that differ by 0.2 eV or more. Three of the nitrides, including the worst miss, had an amorphous layer at the interface, which the calculation lacks, but it fails without them too. SiGe and interface energies are unchecked. So these values are this method's, and aren't known to be a real contact's.", "properties": {}}, "known_limit": "In the comparison with measurements, six of the seven contacts on Ge whose electron barriers were calculated under 0.35 eV measure 0.49 to 0.60 eV. So a low calculated electron barrier on Ge, or a high one for holes, is probably not a real contact's.", "notes": ["every interface is clean and at 0 K; the search lets the outer 3 to 4 Å of each crystal mix, which for a reactive metal can take up most or all of the contact, as that may be only 11 Å thick", "the search is short and can miss the lowest arrangement, and the barriers have no image lowering or band bending", "the k-mesh is shifted to leave out the zone's centre, so states at a band's very edge aren't sampled; a negative barrier means that the Fermi level lies in the band, and its size is rough", "VASP supplied the band edges' small steps from the k-mesh to the true extrema, and the spin–orbit shift"], "caution": "Some of these results are doubtful; see the notes after them.", "electron_barrier_eV": 0.69, "hole_barrier_eV": -0.03, "hse06_band_gap_eV": 0.65, "interface_energy_J_per_m2": 0.62, "values_are": "means over the cells", "cells_without_a_result": 0, "barrier_standard_error_eV": 0.07, "barrier_standard_error_is": "from the 0.14 eV by which such a contact's cells usually scatter", "chemical_potentials_against_the_elements_eV": {"Ge": 0.0, "Cu": -0.12, "Ga": -0.06}, "cells": [{"contact_face": "(100)", "contact_strains_percent": [-1.2, -5.0], "area_angstrom2": 45.6, "formula": "Cu12Ga30Ge52", "electron_barrier_eV": 0.69, "hole_barrier_eV": -0.03, "interface_energy_J_per_m2": 0.57, "k_mesh": [6, 4, 1], "largest_force_eV_per_angstrom": 0.052, "relaxation_settled": true, "thickest_mixed_layer_angstrom": 0.0, "contact_atoms": 42, "contact_atoms_over_3.6_angstrom_from_the_semiconductors": 30, "structure_from_the_learned_potential": {"lattice_angstrom": [[0.0, 5.676, 0.0], [-8.027, 0.0, 0.0], [2.655, -0.006, 40.62]], "species": ["Ga", "Ga", "Ga", "Ga", "Ga", "Ga", "Cu", "Cu", "Cu", "Ga", "Ga", "Ga", "Ga", "Ga", "Ga", "Ge", "Ge", "Ge", "Ge", "Ge", "Ge", "Ge", "Ge", "Ge", "Ge", "Ge", "Ge", "Ge", "Ge", "Ge", "Ge", "Ge", "Ge", "Ge", "Ge", "Ge", "Ge", "Ge", "Ge", "Ge", "Ge", "Ge", "Ge", "Ge", "Ge", "Ge", "Ge", "Ge", "Ge", "Ge", "Ge", "Ge", "Ge", "Ge", "Ge", "Ge", "Ge", "Ge", "Ge", "Ge", "Ge", "Ge", "Ge", "Ge", "Ge", "Ge", "Ge", "Ga", "Ga", "Ga", "Ga", "Ga", "Ga", "Cu", "Cu", "Cu", "Ga", "Ga", "Ga", "Ga", "Ga", "Ga", "Cu", "Cu", "Cu", "Ga", "Ga", "Ga", "Ga", "Ga", "Ga", "Cu", "Cu", "Cu"], "cartesian_positions_angstrom": [[-6.011, 5.15, -17.488], [-0.661, 5.161, -17.352], [-3.338, 5.156, -17.366], [-0.674, 1.943, -17.379], [-3.324, 1.938, -17.378], [-6.014, 1.936, -17.32], [-7.37, 3.548, -15.886], [-4.65, 3.549, -15.888], [-1.999, 3.575, -15.868], [-6.014, 5.284, -14.771], [-0.686, 1.968, -14.424], [-3.32, 1.969, -14.421], [-0.64, 5.141, -14.327], [-3.364, 5.142, -14.327], [-6.016, 2.029, -14.305], [-2.004, 2.726, -12.097], [-0.05, 4.281, -12.051], [-3.958, 4.281, -12.05], [-6.018, 2.92, -12.021], [-6.019, 1.42, -10.065], [-0.012, 5.684, -10.036], [-3.998, 5.684, -10.037], [-2.005, 1.41, -10.03], [-6.018, 2.823, -8.038], [-2.005, 2.843, -8.033], [-8.017, 4.259, -8.031], [-4.017, 4.26, -8.032], [-6.02, 1.419, -6.02], [-2.007, 1.419, -6.02], [-4.013, 0.0, -6.02], [0.0, 0.0, -6.02], [-4.013, 4.257, -4.013], [0.0, 4.257, -4.013], [-2.007, 2.838, -4.013], [-6.02, 2.838, -4.013], [-2.007, 1.419, -2.007], [-6.02, 1.419, -2.007], [0.0, 0.0, -2.007], [-4.013, 0.0, -2.007], [0.0, 4.257, 0.0], [-4.013, 4.257, 0.0], [-6.02, 2.838, 0.0], [-2.007, 2.838, 0.0], [-6.02, 1.419, 2.007], [-2.007, 1.419, 2.007], [-4.013, 0.0, 2.007], [0.0, 0.0, 2.007], [-4.013, 4.257, 4.013], [0.0, 4.257, 4.013], [-2.007, 2.838, 4.013], [-6.02, 2.838, 4.013], [-2.007, 1.419, 6.02], [-6.02, 1.419, 6.02], [0.0, 0.0, 6.02], [-4.013, 0.0, 6.02], [-4.021, 4.257, 8.032], [0.008, 4.258, 8.032], [-2.006, 2.842, 8.034], [-6.02, 2.821, 8.04], [-2.011, 1.404, 10.028], [-0.017, 5.68, 10.039], [-4.005, 5.679, 10.039], [-6.024, 1.416, 10.07], [-6.025, 2.917, 12.026], [-3.964, 4.272, 12.051], [-0.059, 4.275, 12.052], [-2.01, 2.717, 12.095], [-6.031, 2.026, 14.308], [-0.654, 5.134, 14.329], [-3.379, 5.133, 14.328], [-0.7, 1.964, 14.419], [-3.335, 1.961, 14.431], [-6.031, 5.28, 14.787], [-2.013, 3.57, 15.872], [-7.391, 3.543, 15.895], [-4.668, 3.542, 15.894], [-6.031, 1.928, 17.325], [-0.696, 1.934, 17.382], [-3.344, 1.937, 17.388], [-3.356, 5.154, 17.358], [-0.679, 5.151, 17.373], [-6.032, 5.143, 17.5], [-4.682, 3.525, 18.842], [-7.376, 3.515, 18.841], [-2.017, 3.543, 18.846], [-3.359, 1.921, 20.308], [-6.03, 1.921, 20.319], [-0.681, 1.921, 20.312], [-3.353, 5.138, 20.314], [-6.035, 5.138, 20.314], [-0.681, 5.138, 20.314], [-4.703, 3.525, 21.788], [-7.367, 3.543, 21.782], [-2.009, 3.517, 21.786]]}, "structure_relaxed_in_r2scan": {"lattice_angstrom": [[0.0, 5.676, 0.0], [-8.027, 0.0, 0.0], [2.674, -0.012, 40.49]], "species": ["Ga", "Ga", "Ga", "Ga", "Ga", "Ga", "Cu", "Cu", "Cu", "Ga", "Ga", "Ga", "Ga", "Ga", "Ga", "Ge", "Ge", "Ge", "Ge", "Ge", "Ge", "Ge", "Ge", "Ge", "Ge", "Ge", "Ge", "Ge", "Ge", "Ge", "Ge", "Ge", "Ge", "Ge", "Ge", "Ge", "Ge", "Ge", "Ge", "Ge", "Ge", "Ge", "Ge", "Ge", "Ge", "Ge", "Ge", "Ge", "Ge", "Ge", "Ge", "Ge", "Ge", "Ge", "Ge", "Ge", "Ge", "Ge", "Ge", "Ge", "Ge", "Ge", "Ge", "Ge", "Ge", "Ge", "Ge", "Ga", "Ga", "Ga", "Ga", "Ga", "Ga", "Cu", "Cu", "Cu", "Ga", "Ga", "Ga", "Ga", "Ga", "Ga", "Cu", "Cu", "Cu", "Ga", "Ga", "Ga", "Ga", "Ga", "Ga", "Cu", "Cu", "Cu"], "cartesian_positions_angstrom": [[-6.02, 5.152, -17.467], [-0.665, 5.17, -17.265], [-3.347, 5.165, -17.289], [-0.674, 1.958, -17.342], [-3.332, 1.952, -17.334], [-6.016, 1.947, -17.234], [-7.362, 3.568, -15.863], [-4.663, 3.565, -15.864], [-2.007, 3.568, -15.861], [-6.012, 5.327, -14.788], [-0.684, 1.945, -14.475], [-3.311, 1.942, -14.447], [-0.655, 5.158, -14.331], [-3.367, 5.147, -14.329], [-6.017, 2.04, -14.301], [-2.004, 2.711, -12.113], [-0.051, 4.271, -12.056], [-3.95, 4.278, -12.049], [-6.011, 2.921, -12.007], [-6.014, 1.411, -10.075], [-0.012, 5.676, -10.049], [-3.99, 5.678, -10.042], [-2.001, 1.414, -10.035], [-6.017, 2.816, -8.046], [-2.003, 2.85, -8.035], [-8.012, 4.26, -8.038], [-4.021, 4.258, -8.036], [-6.02, 1.419, -6.02], [-2.007, 1.419, -6.02], [-4.013, 0.0, -6.02], [0.0, 0.0, -6.02], [-4.013, 4.257, -4.013], [0.0, 4.257, -4.013], [-2.007, 2.838, -4.013], [-6.02, 2.838, -4.013], [-2.007, 1.419, -2.007], [-6.02, 1.419, -2.007], [0.0, 0.0, -2.007], [-4.013, 0.0, -2.007], [0.0, 4.257, 0.0], [-4.013, 4.257, 0.0], [-6.02, 2.838, 0.0], [-2.007, 2.838, 0.0], [-6.02, 1.419, 2.007], [-2.007, 1.419, 2.007], [-4.013, 0.0, 2.007], [0.0, 0.0, 2.007], [-4.013, 4.257, 4.013], [0.0, 4.257, 4.013], [-2.007, 2.838, 4.013], [-6.02, 2.838, 4.013], [-2.007, 1.419, 6.02], [-6.02, 1.419, 6.02], [0.0, 0.0, 6.02], [-4.013, 0.0, 6.02], [-4.028, 4.259, 8.042], [0.009, 4.257, 8.039], [-2.01, 2.847, 8.04], [-6.022, 2.813, 8.051], [-2.012, 1.411, 10.043], [-0.023, 5.673, 10.05], [-4.001, 5.671, 10.059], [-6.026, 1.409, 10.084], [-6.03, 2.915, 12.021], [-3.962, 4.265, 12.069], [-0.064, 4.276, 12.062], [-2.008, 2.706, 12.126], [-6.032, 2.036, 14.319], [-0.651, 5.139, 14.348], [-3.366, 5.148, 14.35], [-0.714, 1.937, 14.461], [-3.339, 1.935, 14.505], [-6.035, 5.324, 14.823], [-2.013, 3.562, 15.885], [-7.385, 3.556, 15.888], [-4.685, 3.561, 15.889], [-6.033, 1.941, 17.265], [-0.69, 1.946, 17.363], [-3.348, 1.952, 17.375], [-3.356, 5.159, 17.299], [-0.674, 5.154, 17.324], [-6.029, 5.14, 17.504], [-4.679, 3.531, 18.797], [-7.378, 3.516, 18.788], [-2.017, 3.548, 18.779], [-3.356, 1.942, 20.262], [-6.023, 1.942, 20.271], [-0.675, 1.94, 20.266], [-3.335, 5.13, 20.261], [-6.042, 5.13, 20.275], [-0.676, 5.122, 20.268], [-4.698, 3.529, 21.739], [-7.358, 3.548, 21.758], [-1.999, 3.514, 21.748]]}}, {"contact_face": "(001)", "contact_strains_percent": [0.8, -5.0], "area_angstrom2": 91.1, "formula": "Cu24Ga64Ge104", "electron_barrier_eV": 0.66, "hole_barrier_eV": -0.0, "interface_energy_J_per_m2": 0.66, "k_mesh": [4, 2, 1], "largest_force_eV_per_angstrom": 0.036, "relaxation_settled": true, "thickest_mixed_layer_angstrom": 0.0, "contact_atoms": 88, "contact_atoms_over_3.6_angstrom_from_the_semiconductors": 72, "structure_from_the_learned_potential": {"lattice_angstrom": [[8.027, 0.0, 0.0], [0.0, 11.351, 0.0], [-2.01, 3.76, 41.813]], "species": ["Ga", "Ga", "Ga", "Ga", "Ga", "Ga", "Ga", "Ga", "Ga", "Ga", "Ga", "Ga", "Ga", "Ga", "Ga", "Ga", "Ga", "Ga", "Ga", "Ga", "Ge", "Ge", "Ge", "Ge", "Ge", "Ge", "Ge", "Ge", "Ge", "Ge", "Ge", "Ge", "Ge", "Ge", "Ge", "Ge", "Ge", "Ge", "Ge", "Ge", "Ge", "Ge", "Ge", "Ge", "Ge", "Ge", "Ge", "Ge", "Ge", "Ge", "Ge", "Ge", "Ge", "Ge", "Ge", "Ge", "Ge", "Ge", "Ge", "Ge", "Ge", "Ge", "Ge", "Ge", "Ge", "Ge", "Ge", "Ge", "Ge", "Ge", "Ge", "Ge", "Ge", "Ge", "Ge", "Ge", "Ge", "Ge", "Ge", "Ge", "Ge", "Ge", "Ge", "Ge", "Ge", "Ge", "Ge", "Ge", "Ge", "Ge", "Ge", "Ge", "Ge", "Ge", "Ge", "Ge", "Ge", "Ge", "Ge", "Ge", "Ge", "Ge", "Ge", "Ge", "Ge", "Ge", "Ge", "Ge", "Ge", "Ge", "Ge", "Ge", "Ge", "Ge", "Ge", "Ge", "Ge", "Ge", "Ge", "Ge", "Ge", "Ge", "Ge", "Ge", "Ga", "Ga", "Ga", "Ga", "Ga", "Ga", "Ga", "Ga", "Ga", "Ga", "Ga", "Ga", "Ga", "Ga", "Ga", "Ga", "Ga", "Ga", "Ga", "Ga", "Cu", "Cu", "Cu", "Cu", "Cu", "Cu", "Cu", "Cu", "Cu", "Cu", "Cu", "Cu", "Ga", "Ga", "Ga", "Ga", "Ga", "Ga", "Ga", "Ga", "Ga", "Ga", "Ga", "Ga", "Ga", "Ga", "Ga", "Ga", "Ga", "Ga", "Ga", "Ga", "Ga", "Ga", "Ga", "Ga", "Cu", "Cu", "Cu", "Cu", "Cu", "Cu", "Cu", "Cu", "Cu", "Cu", "Cu", "Cu"], "cartesian_positions_angstrom": [[5.003, 0.717, -16.338], [0.99, 0.717, -16.338], [3.014, 6.393, -16.34], [7.027, 6.393, -16.34], [3.083, 10.121, -16.209], [7.096, 10.121, -16.209], [4.929, 4.447, -16.208], [0.916, 4.447, -16.208], [1.081, 8.329, -16.213], [5.094, 8.329, -16.213], [6.929, 2.656, -16.215], [2.916, 2.656, -16.215], [2.088, 1.524, -14.081], [5.936, 7.199, -14.083], [3.914, 11.258, -14.076], [1.922, 7.198, -14.083], [7.928, 11.258, -14.076], [6.102, 1.524, -14.081], [4.104, 5.585, -14.074], [0.091, 5.585, -14.074], [3.829, 4.251, -12.057], [1.823, 2.848, -12.056], [7.843, 4.251, -12.056], [5.836, 2.848, -12.057], [6.205, 8.523, -12.058], [2.192, 8.523, -12.058], [0.186, 9.926, -12.059], [4.199, 9.926, -12.059], [6.029, 7.1, -10.058], [2.017, 7.101, -10.058], [1.999, 1.425, -10.056], [4.004, 5.672, -10.055], [8.017, 5.673, -10.054], [6.014, 1.425, -10.057], [8.038, 11.348, -10.058], [4.025, 11.349, -10.058], [6.012, 8.509, -8.036], [2.016, 2.833, -8.036], [1.998, 8.508, -8.036], [6.028, 2.833, -8.035], [4.006, 9.938, -8.038], [8.036, 4.261, -8.036], [8.019, 9.939, -8.037], [4.023, 4.262, -8.036], [6.02, 7.095, -6.02], [6.02, 1.419, -6.02], [2.007, 7.095, -6.02], [2.007, 1.419, -6.02], [0.0, 0.0, -6.02], [0.0, 5.676, -6.02], [4.013, 0.0, -6.02], [4.013, 5.676, -6.02], [0.0, 9.932, -4.013], [0.0, 4.257, -4.013], [4.013, 9.932, -4.013], [4.013, 4.257, -4.013], [2.007, 2.838, -4.013], [2.007, 8.514, -4.013], [6.02, 2.838, -4.013], [6.02, 8.514, -4.013], [2.007, 1.419, -2.007], [2.007, 7.095, -2.007], [6.02, 1.419, -2.007], [6.02, 7.095, -2.007], [4.013, 5.676, -2.007], [4.013, 0.0, -2.007], [0.0, 5.676, -2.007], [0.0, 0.0, -2.007], [4.013, 4.257, 0.0], [4.013, 9.932, 0.0], [0.0, 4.257, 0.0], [0.0, 9.932, 0.0], [6.02, 8.514, 0.0], [6.02, 2.838, 0.0], [2.007, 8.514, 0.0], [2.007, 2.838, 0.0], [6.02, 7.095, 2.007], [6.02, 1.419, 2.007], [2.007, 7.095, 2.007], [2.007, 1.419, 2.007], [0.0, 0.0, 2.007], [0.0, 5.676, 2.007], [4.013, 0.0, 2.007], [4.013, 5.676, 2.007], [0.0, 9.932, 4.013], [0.0, 4.257, 4.013], [4.013, 9.932, 4.013], [4.013, 4.257, 4.013], [2.007, 2.838, 4.013], [2.007, 8.514, 4.013], [6.02, 2.838, 4.013], [6.02, 8.514, 4.013], [2.007, 1.419, 6.02], [2.007, 7.095, 6.02], [6.02, 1.419, 6.02], [6.02, 7.095, 6.02], [4.013, 5.676, 6.02], [4.013, 0.0, 6.02], [0.0, 5.676, 6.02], [0.0, 0.0, 6.02], [4.02, 9.938, 8.036], [8.016, 4.261, 8.036], [8.033, 9.937, 8.036], [4.003, 4.261, 8.036], [6.01, 2.832, 8.037], [2.013, 8.508, 8.036], [1.996, 2.832, 8.037], [6.026, 8.509, 8.036], [4.019, 5.67, 10.056], [0.005, 5.67, 10.057], [8.012, 11.345, 10.058], [3.999, 11.344, 10.058], [1.992, 7.097, 10.055], [2.011, 1.42, 10.056], [6.024, 1.421, 10.056], [6.006, 7.097, 10.055], [4.193, 4.244, 12.055], [0.18, 4.245, 12.055], [7.835, 9.92, 12.056], [2.187, 2.842, 12.056], [6.2, 2.842, 12.056], [3.821, 9.92, 12.057], [1.815, 8.517, 12.056], [5.828, 8.517, 12.056], [3.914, 5.572, 14.077], [0.086, 11.249, 14.076], [7.927, 5.572, 14.077], [4.099, 11.25, 14.076], [6.101, 7.192, 14.077], [2.088, 7.191, 14.077], [1.912, 1.519, 14.079], [5.926, 1.519, 14.079], [2.92, 8.312, 16.213], [0.905, 10.108, 16.207], [3.084, 4.431, 16.208], [4.918, 10.108, 16.207], [7.097, 4.43, 16.208], [6.933, 8.312, 16.213], [1.067, 2.636, 16.213], [5.08, 2.636, 16.213], [7.005, 0.692, 16.334], [2.992, 0.692, 16.334], [5.016, 6.37, 16.336], [1.003, 6.37, 16.336], [7.145, 2.61, 17.99], [3.131, 2.61, 17.99], [1.136, 4.461, 17.991], [7.019, 6.373, 17.971], [5.15, 4.461, 17.991], [3.006, 6.373, 17.971], [0.847, 8.286, 17.989], [6.858, 10.138, 17.991], [4.86, 8.286, 17.989], [2.845, 10.138, 17.991], [0.98, 0.7, 17.971], [4.993, 0.7, 17.971], [6.995, 0.702, 19.663], [2.981, 0.702, 19.663], [1.073, 2.584, 19.658], [7.105, 4.492, 19.655], [5.086, 2.584, 19.658], [3.092, 4.492, 19.655], [0.996, 6.376, 19.661], [6.915, 8.258, 19.656], [5.009, 6.376, 19.661], [2.902, 8.258, 19.656], [0.884, 10.169, 19.653], [4.898, 10.169, 19.653], [7.121, 0.678, 22.155], [3.107, 0.678, 22.155], [1.088, 2.589, 22.151], [7.006, 4.47, 22.149], [5.101, 2.589, 22.151], [2.993, 4.47, 22.149], [0.896, 6.354, 22.155], [6.928, 8.264, 22.149], [4.909, 6.354, 22.155], [2.915, 8.264, 22.149], [1.01, 10.145, 22.146], [5.023, 10.145, 22.146], [7.155, 2.561, 23.818], [3.142, 2.561, 23.818], [0.984, 4.473, 23.841], [6.863, 6.388, 23.816], [4.997, 4.473, 23.841], [2.85, 6.388, 23.816], [0.852, 8.238, 23.818], [7.024, 10.148, 23.84], [4.865, 8.238, 23.818], [3.011, 10.148, 23.84], [1.145, 0.711, 23.814], [5.158, 0.711, 23.814]]}, "structure_relaxed_in_r2scan": {"lattice_angstrom": [[8.027, 0.0, 0.0], [0.0, 11.351, 0.0], [-2.014, 3.733, 41.807]], "species": ["Ga", "Ga", "Ga", "Ga", "Ga", "Ga", "Ga", "Ga", "Ga", "Ga", "Ga", "Ga", "Ga", "Ga", "Ga", "Ga", "Ga", "Ga", "Ga", "Ga", "Ge", "Ge", "Ge", "Ge", "Ge", "Ge", "Ge", "Ge", "Ge", "Ge", "Ge", "Ge", "Ge", "Ge", "Ge", "Ge", "Ge", "Ge", "Ge", "Ge", "Ge", "Ge", "Ge", "Ge", "Ge", "Ge", "Ge", "Ge", "Ge", "Ge", "Ge", "Ge", "Ge", "Ge", "Ge", "Ge", "Ge", "Ge", "Ge", "Ge", "Ge", "Ge", "Ge", "Ge", "Ge", "Ge", "Ge", "Ge", "Ge", "Ge", "Ge", "Ge", "Ge", "Ge", "Ge", "Ge", "Ge", "Ge", "Ge", "Ge", "Ge", "Ge", "Ge", "Ge", "Ge", "Ge", "Ge", "Ge", "Ge", "Ge", "Ge", "Ge", "Ge", "Ge", "Ge", "Ge", "Ge", "Ge", "Ge", "Ge", "Ge", "Ge", "Ge", "Ge", "Ge", "Ge", "Ge", "Ge", "Ge", "Ge", "Ge", "Ge", "Ge", "Ge", "Ge", "Ge", "Ge", "Ge", "Ge", "Ge", "Ge", "Ge", "Ge", "Ge", "Ga", "Ga", "Ga", "Ga", "Ga", "Ga", "Ga", "Ga", "Ga", "Ga", "Ga", "Ga", "Ga", "Ga", "Ga", "Ga", "Ga", "Ga", "Ga", "Ga", "Cu", "Cu", "Cu", "Cu", "Cu", "Cu", "Cu", "Cu", "Cu", "Cu", "Cu", "Cu", "Ga", "Ga", "Ga", "Ga", "Ga", "Ga", "Ga", "Ga", "Ga", "Ga", "Ga", "Ga", "Ga", "Ga", "Ga", "Ga", "Ga", "Ga", "Ga", "Ga", "Ga", "Ga", "Ga", "Ga", "Cu", "Cu", "Cu", "Cu", "Cu", "Cu", "Cu", "Cu", "Cu", "Cu", "Cu", "Cu"], "cartesian_positions_angstrom": [[4.998, 0.72, -16.354], [0.985, 0.72, -16.354], [3.02, 6.395, -16.354], [7.033, 6.395, -16.354], [3.085, 10.114, -16.216], [7.098, 10.114, -16.216], [4.932, 4.439, -16.216], [0.918, 4.439, -16.216], [1.084, 8.363, -16.203], [5.097, 8.363, -16.203], [6.933, 2.688, -16.205], [2.92, 2.688, -16.205], [2.074, 1.541, -14.106], [5.948, 7.216, -14.106], [3.93, 11.234, -14.094], [1.934, 7.216, -14.106], [7.944, 11.234, -14.095], [6.087, 1.541, -14.106], [4.091, 5.558, -14.095], [0.077, 5.558, -14.094], [3.837, 4.253, -12.044], [1.829, 2.835, -12.041], [7.85, 4.253, -12.043], [5.842, 2.835, -12.041], [6.196, 8.511, -12.042], [2.182, 8.51, -12.042], [0.174, 9.928, -12.045], [4.188, 9.928, -12.044], [6.028, 7.092, -10.042], [2.016, 7.093, -10.042], [1.998, 1.417, -10.04], [4.008, 5.67, -10.038], [8.021, 5.67, -10.037], [6.012, 1.417, -10.04], [8.033, 11.346, -10.039], [4.02, 11.347, -10.039], [6.01, 8.51, -8.03], [2.019, 2.835, -8.03], [1.996, 8.51, -8.03], [6.032, 2.835, -8.03], [4.003, 9.931, -8.03], [8.039, 4.254, -8.029], [8.016, 9.931, -8.03], [4.026, 4.255, -8.029], [6.02, 7.095, -6.02], [6.02, 1.419, -6.02], [2.007, 7.095, -6.02], [2.007, 1.419, -6.02], [0.0, 0.0, -6.02], [0.0, 5.676, -6.02], [4.013, 0.0, -6.02], [4.013, 5.676, -6.02], [0.0, 9.932, -4.013], [0.0, 4.257, -4.013], [4.013, 9.932, -4.013], [4.013, 4.257, -4.013], [2.007, 2.838, -4.013], [2.007, 8.514, -4.013], [6.02, 2.838, -4.013], [6.02, 8.514, -4.013], [2.007, 1.419, -2.007], [2.007, 7.095, -2.007], [6.02, 1.419, -2.007], [6.02, 7.095, -2.007], [4.013, 5.676, -2.007], [4.013, 0.0, -2.007], [0.0, 5.676, -2.007], [0.0, 0.0, -2.007], [4.013, 4.257, 0.0], [4.013, 9.932, 0.0], [0.0, 4.257, 0.0], [0.0, 9.932, 0.0], [6.02, 8.514, 0.0], [6.02, 2.838, 0.0], [2.007, 8.514, 0.0], [2.007, 2.838, 0.0], [6.02, 7.095, 2.007], [6.02, 1.419, 2.007], [2.007, 7.095, 2.007], [2.007, 1.419, 2.007], [0.0, 0.0, 2.007], [0.0, 5.676, 2.007], [4.013, 0.0, 2.007], [4.013, 5.676, 2.007], [0.0, 9.932, 4.013], [0.0, 4.257, 4.013], [4.013, 9.932, 4.013], [4.013, 4.257, 4.013], [2.007, 2.838, 4.013], [2.007, 8.514, 4.013], [6.02, 2.838, 4.013], [6.02, 8.514, 4.013], [2.007, 1.419, 6.02], [2.007, 7.095, 6.02], [6.02, 1.419, 6.02], [6.02, 7.095, 6.02], [4.013, 5.676, 6.02], [4.013, 0.0, 6.02], [0.0, 5.676, 6.02], [0.0, 0.0, 6.02], [4.022, 9.936, 8.03], [8.012, 4.26, 8.03], [8.035, 9.936, 8.03], [3.999, 4.26, 8.03], [6.005, 2.84, 8.03], [2.015, 8.516, 8.03], [1.992, 2.84, 8.03], [6.028, 8.516, 8.03], [4.017, 5.678, 10.041], [0.004, 5.677, 10.042], [8.012, 11.353, 10.042], [3.999, 11.353, 10.042], [1.996, 7.1, 10.038], [2.007, 1.424, 10.038], [6.02, 1.424, 10.039], [6.009, 7.1, 10.038], [4.183, 4.26, 12.042], [0.17, 4.26, 12.042], [7.842, 9.935, 12.042], [2.176, 2.842, 12.045], [6.189, 2.842, 12.045], [3.829, 9.935, 12.042], [1.824, 8.517, 12.045], [5.837, 8.517, 12.045], [3.929, 5.553, 14.106], [0.066, 11.231, 14.105], [7.942, 5.554, 14.106], [4.079, 11.231, 14.105], [6.086, 7.213, 14.097], [2.072, 7.213, 14.097], [1.92, 1.54, 14.097], [5.934, 1.54, 14.097], [2.918, 8.329, 16.221], [0.906, 10.082, 16.204], [3.082, 4.406, 16.204], [4.919, 10.082, 16.204], [7.095, 4.406, 16.204], [6.931, 8.33, 16.221], [1.07, 2.654, 16.22], [5.083, 2.654, 16.22], [6.998, 0.698, 16.354], [2.984, 0.698, 16.354], [5.017, 6.375, 16.355], [1.003, 6.375, 16.356], [7.158, 2.616, 18.004], [3.145, 2.616, 18.004], [1.163, 4.454, 18.012], [7.039, 6.372, 17.975], [5.176, 4.454, 18.012], [3.026, 6.372, 17.975], [0.839, 8.293, 18.004], [6.834, 10.13, 18.013], [4.852, 8.293, 18.004], [2.82, 10.13, 18.013], [0.959, 0.697, 17.975], [4.973, 0.698, 17.975], [6.973, 0.699, 19.661], [2.96, 0.699, 19.661], [1.075, 2.569, 19.671], [7.129, 4.506, 19.664], [5.088, 2.569, 19.671], [3.116, 4.506, 19.664], [1.02, 6.374, 19.661], [6.919, 8.244, 19.67], [5.034, 6.374, 19.661], [2.906, 8.244, 19.67], [0.865, 10.181, 19.664], [4.879, 10.181, 19.664], [7.136, 0.651, 22.145], [3.123, 0.651, 22.145], [1.082, 2.588, 22.139], [6.98, 4.458, 22.149], [5.095, 2.588, 22.139], [2.966, 4.458, 22.149], [0.871, 6.326, 22.146], [6.925, 8.264, 22.138], [4.884, 6.326, 22.146], [2.912, 8.264, 22.138], [1.028, 10.133, 22.148], [5.042, 10.133, 22.148], [7.163, 2.538, 23.805], [3.149, 2.538, 23.805], [0.962, 4.458, 23.834], [6.837, 6.377, 23.795], [4.975, 4.458, 23.834], [2.824, 6.377, 23.795], [0.841, 8.214, 23.805], [7.043, 10.133, 23.834], [4.854, 8.214, 23.805], [3.03, 10.133, 23.834], [1.168, 0.701, 23.795], [5.182, 0.701, 23.795]]}}, {"contact_face": "(001)", "contact_strains_percent": [0.8, -5.0], "area_angstrom2": 45.6, "formula": "Cu12Ga27Ge56", "electron_barrier_eV": 0.66, "hole_barrier_eV": -0.01, "interface_energy_J_per_m2": 0.69, "k_mesh": [6, 4, 1], "largest_force_eV_per_angstrom": 0.077, "relaxation_settled": true, "thickest_mixed_layer_angstrom": 0.0, "contact_atoms": 39, "contact_atoms_over_3.6_angstrom_from_the_semiconductors": 30, "structure_from_the_learned_potential": {"lattice_angstrom": [[0.0, 5.676, 0.0], [-8.027, 0.0, 0.0], [3.846, -2.818, 41.909]], "species": ["Cu", "Cu", "Cu", "Cu", "Cu", "Cu", "Ga", "Ga", "Ga", "Ga", "Ga", "Ge", "Ge", "Ge", "Ge", "Ge", "Ge", "Ge", "Ge", "Ge", "Ge", "Ge", "Ge", "Ge", "Ge", "Ge", "Ge", "Ge", "Ge", "Ge", "Ge", "Ge", "Ge", "Ge", "Ge", "Ge", "Ge", "Ge", "Ge", "Ge", "Ge", "Ge", "Ge", "Ge", "Ge", "Ge", "Ge", "Ge", "Ge", "Ge", "Ge", "Ge", "Ge", "Ge", "Ge", "Ge", "Ge", "Ge", "Ge", "Ge", "Ge", "Ge", "Ge", "Ge", "Ge", "Ge", "Ge", "Ga", "Ga", "Ga", "Ga", "Ga", "Ga", "Ga", "Ga", "Ga", "Ga", "Cu", "Cu", "Cu", "Cu", "Cu", "Cu", "Ga", "Ga", "Ga", "Ga", "Ga", "Ga", "Ga", "Ga", "Ga", "Ga", "Ga", "Ga"], "cartesian_positions_angstrom": [[-4.722, 0.64, -16.014], [-7.336, 3.588, -15.996], [-4.699, 3.584, -16.002], [-7.312, 0.637, -16.01], [-2.005, 0.653, -16.002], [-2.006, 3.576, -15.985], [-0.665, 2.109, -14.38], [-6.018, 2.048, -14.371], [-3.347, 2.108, -14.381], [-0.558, 5.019, -14.328], [-3.459, 5.016, -14.332], [-6.017, 2.904, -12.078], [-2.001, 2.686, -12.066], [-0.056, 4.278, -12.043], [-3.948, 4.275, -12.043], [-6.017, 1.437, -10.089], [-8.022, 5.68, -10.035], [-4.014, 5.679, -10.038], [-2.005, 1.376, -10.012], [-6.018, 2.821, -8.042], [-2.005, 2.847, -8.036], [-8.014, 4.259, -8.03], [-4.022, 4.26, -8.031], [-6.02, 1.419, -6.02], [-2.007, 1.419, -6.02], [-4.013, 0.0, -6.02], [0.0, 0.0, -6.02], [-4.013, 4.257, -4.013], [0.0, 4.257, -4.013], [-2.007, 2.838, -4.013], [-6.02, 2.838, -4.013], [-2.007, 1.419, -2.007], [-6.02, 1.419, -2.007], [0.0, 0.0, -2.007], [-4.013, 0.0, -2.007], [0.0, 4.257, 0.0], [-4.013, 4.257, 0.0], [-6.02, 2.838, 0.0], [-2.007, 2.838, 0.0], [-6.02, 1.419, 2.007], [-2.007, 1.419, 2.007], [-4.013, 0.0, 2.007], [0.0, 0.0, 2.007], [-4.013, 4.257, 4.013], [0.0, 4.257, 4.013], [-2.007, 2.838, 4.013], [-6.02, 2.838, 4.013], [-2.007, 1.419, 6.02], [-6.02, 1.419, 6.02], [0.0, 0.0, 6.02], [-4.013, 0.0, 6.02], [-0.001, 4.258, 8.033], [-4.017, 4.259, 8.034], [-2.01, 2.835, 8.033], [-6.022, 2.831, 8.038], [-0.002, 5.668, 10.051], [-2.01, 1.418, 10.046], [-4.018, 5.666, 10.056], [-6.023, 1.423, 10.06], [-2.011, 2.829, 12.061], [-0.006, 4.26, 12.072], [-4.017, 4.257, 12.077], [-6.026, 2.833, 12.083], [-2.015, 1.404, 14.064], [-0.002, 5.677, 14.079], [-4.021, 5.68, 14.079], [-6.026, 1.4, 14.082], [-2.018, 2.8, 16.061], [-0.003, 4.306, 16.102], [-4.04, 4.359, 16.138], [-6.012, 2.679, 16.17], [-2.157, 4.844, 18.157], [-7.549, 2.183, 18.28], [-4.823, 2.122, 18.375], [-2.181, 1.947, 18.374], [-4.868, 5.035, 18.404], [-7.506, 5.09, 18.395], [-0.839, 0.707, 20.11], [-6.191, 0.725, 20.134], [-3.506, 0.694, 20.126], [-0.85, 3.561, 20.028], [-6.197, 3.544, 20.072], [-3.491, 3.569, 20.048], [-2.173, 2.14, 21.717], [-7.534, 2.155, 21.745], [-4.846, 2.152, 21.743], [-2.172, 4.947, 21.769], [-7.534, 4.96, 21.746], [-4.852, 4.954, 21.759], [-2.173, 2.114, 24.212], [-7.523, 2.13, 24.228], [-4.848, 2.129, 24.228], [-2.174, 4.974, 24.277], [-7.529, 4.972, 24.246], [-4.842, 4.972, 24.256]]}, "structure_relaxed_in_r2scan": {"lattice_angstrom": [[0.0, 5.676, 0.0], [-8.027, 0.0, 0.0], [3.854, -2.836, 41.77]], "species": ["Cu", "Cu", "Cu", "Cu", "Cu", "Cu", "Ga", "Ga", "Ga", "Ga", "Ga", "Ge", "Ge", "Ge", "Ge", "Ge", "Ge", "Ge", "Ge", "Ge", "Ge", "Ge", "Ge", "Ge", "Ge", "Ge", "Ge", "Ge", "Ge", "Ge", "Ge", "Ge", "Ge", "Ge", "Ge", "Ge", "Ge", "Ge", "Ge", "Ge", "Ge", "Ge", "Ge", "Ge", "Ge", "Ge", "Ge", "Ge", "Ge", "Ge", "Ge", "Ge", "Ge", "Ge", "Ge", "Ge", "Ge", "Ge", "Ge", "Ge", "Ge", "Ge", "Ge", "Ge", "Ge", "Ge", "Ge", "Ga", "Ga", "Ga", "Ga", "Ga", "Ga", "Ga", "Ga", "Ga", "Ga", "Cu", "Cu", "Cu", "Cu", "Cu", "Cu", "Ga", "Ga", "Ga", "Ga", "Ga", "Ga", "Ga", "Ga", "Ga", "Ga", "Ga", "Ga"], "cartesian_positions_angstrom": [[-4.731, 0.632, -15.963], [-7.337, 3.628, -15.92], [-4.7, 3.632, -15.924], [-7.309, 0.635, -15.96], [-2.006, 0.649, -15.995], [-2.006, 3.617, -15.934], [-0.68, 2.108, -14.433], [-6.016, 2.054, -14.38], [-3.333, 2.105, -14.434], [-0.602, 5.06, -14.305], [-3.416, 5.056, -14.308], [-6.013, 2.908, -12.079], [-1.996, 2.666, -12.095], [-0.061, 4.279, -12.043], [-3.936, 4.274, -12.044], [-6.014, 1.431, -10.1], [-8.022, 5.671, -10.032], [-4.004, 5.67, -10.034], [-2.0, 1.379, -10.018], [-6.016, 2.811, -8.047], [-2.004, 2.847, -8.039], [-8.008, 4.251, -8.029], [-4.025, 4.252, -8.03], [-6.02, 1.419, -6.02], [-2.007, 1.419, -6.02], [-4.013, 0.0, -6.02], [0.0, 0.0, -6.02], [-4.013, 4.257, -4.013], [0.0, 4.257, -4.013], [-2.007, 2.838, -4.013], [-6.02, 2.838, -4.013], [-2.007, 1.419, -2.007], [-6.02, 1.419, -2.007], [0.0, 0.0, -2.007], [-4.013, 0.0, -2.007], [0.0, 4.257, 0.0], [-4.013, 4.257, 0.0], [-6.02, 2.838, 0.0], [-2.007, 2.838, 0.0], [-6.02, 1.419, 2.007], [-2.007, 1.419, 2.007], [-4.013, 0.0, 2.007], [0.0, 0.0, 2.007], [-4.013, 4.257, 4.013], [0.0, 4.257, 4.013], [-2.007, 2.838, 4.013], [-6.02, 2.838, 4.013], [-2.007, 1.419, 6.02], [-6.02, 1.419, 6.02], [0.0, 0.0, 6.02], [-4.013, 0.0, 6.02], [0.0, 4.257, 8.033], [-4.018, 4.26, 8.035], [-2.01, 2.841, 8.033], [-6.021, 2.834, 8.036], [-0.002, 5.679, 10.045], [-2.011, 1.418, 10.043], [-4.019, 5.676, 10.051], [-6.023, 1.427, 10.057], [-2.01, 2.834, 12.06], [-0.008, 4.268, 12.063], [-4.015, 4.262, 12.068], [-6.026, 2.848, 12.073], [-2.017, 1.425, 14.08], [0.002, 5.68, 14.079], [-4.027, 5.682, 14.079], [-6.026, 1.427, 14.082], [-2.016, 2.799, 16.114], [0.013, 4.347, 16.136], [-4.047, 4.403, 16.174], [-6.007, 2.666, 16.209], [-2.166, 4.887, 18.232], [-7.54, 2.16, 18.333], [-4.822, 2.101, 18.401], [-2.173, 1.938, 18.412], [-4.864, 5.047, 18.421], [-7.522, 5.102, 18.418], [-0.846, 0.687, 20.134], [-6.191, 0.704, 20.131], [-3.496, 0.678, 20.138], [-0.848, 3.551, 20.008], [-6.194, 3.556, 20.025], [-3.491, 3.559, 20.018], [-2.173, 2.154, 21.677], [-7.53, 2.162, 21.685], [-4.844, 2.158, 21.676], [-2.17, 4.91, 21.742], [-7.53, 4.932, 21.71], [-4.849, 4.931, 21.722], [-2.169, 2.101, 24.166], [-7.523, 2.125, 24.161], [-4.835, 2.126, 24.162], [-2.165, 4.993, 24.258], [-7.535, 4.982, 24.21], [-4.822, 4.986, 24.217]]}}, {"contact_face": "(001)", "contact_strains_percent": [6.9, 0.8], "area_angstrom2": 68.3, "formula": "Cu24Ga48Ge78", "electron_barrier_eV": 0.73, "hole_barrier_eV": -0.08, "interface_energy_J_per_m2": 0.54, "k_mesh": [6, 2, 1], "largest_force_eV_per_angstrom": 0.091, "relaxation_settled": true, "thickest_mixed_layer_angstrom": 0.0, "contact_atoms": 72, "contact_atoms_over_3.6_angstrom_from_the_semiconductors": 56, "structure_from_the_learned_potential": {"lattice_angstrom": [[0.0, 5.676, 0.0], [-12.04, 0.0, 0.0], [-2.017, -0.004, 43.181]], "species": ["Ga", "Ga", "Ga", "Ga", "Ga", "Ga", "Ga", "Ga", "Cu", "Cu", "Cu", "Cu", "Cu", "Cu", "Cu", "Cu", "Ga", "Ga", "Ga", "Ga", "Ga", "Ga", "Ga", "Ga", "Ge", "Ge", "Ge", "Ge", "Ge", "Ge", "Ge", "Ge", "Ge", "Ge", "Ge", "Ge", "Ge", "Ge", "Ge", "Ge", "Ge", "Ge", "Ge", "Ge", "Ge", "Ge", "Ge", "Ge", "Ge", "Ge", "Ge", "Ge", "Ge", "Ge", "Ge", "Ge", "Ge", "Ge", "Ge", "Ge", "Ge", "Ge", "Ge", "Ge", "Ge", "Ge", "Ge", "Ge", "Ge", "Ge", "Ge", "Ge", "Ge", "Ge", "Ge", "Ge", "Ge", "Ge", "Ge", "Ge", "Ge", "Ge", "Ge", "Ge", "Ge", "Ge", "Ge", "Ge", "Ge", "Ge", "Ge", "Ge", "Ge", "Ge", "Ge", "Ge", "Ge", "Ge", "Ge", "Ge", "Ge", "Ge", "Ga", "Ga", "Ga", "Ga", "Ga", "Ga", "Ga", "Ga", "Cu", "Cu", "Cu", "Cu", "Cu", "Cu", "Cu", "Cu", "Ga", "Ga", "Ga", "Ga", "Ga", "Ga", "Ga", "Ga", "Ga", "Ga", "Ga", "Ga", "Ga", "Ga", "Ga", "Ga", "Cu", "Cu", "Cu", "Cu", "Cu", "Cu", "Cu", "Cu", "Ga", "Ga", "Ga", "Ga", "Ga", "Ga", "Ga", "Ga"], "cartesian_positions_angstrom": [[-9.081, 2.144, -17.604], [-3.06, 4.944, -17.604], [-8.956, 4.944, -17.606], [-2.934, 2.144, -17.604], [-6.008, 2.122, -17.482], [0.013, 4.97, -17.483], [-6.008, 4.974, -17.487], [0.012, 2.115, -17.485], [-7.639, 0.813, -15.992], [-1.621, 0.607, -15.991], [-7.588, 3.477, -15.967], [-4.379, 0.813, -15.992], [-10.396, 0.606, -15.99], [-1.563, 3.621, -15.964], [-4.43, 3.472, -15.966], [-10.453, 3.622, -15.966], [0.015, 2.108, -14.651], [-6.005, 4.984, -14.655], [-2.838, 2.09, -14.34], [-8.859, 5.003, -14.339], [-6.011, 2.031, -14.404], [0.011, 5.066, -14.404], [-9.176, 2.095, -14.342], [-3.158, 5.0, -14.343], [-2.072, 2.742, -12.034], [-8.089, 4.359, -12.033], [-6.014, 2.969, -12.12], [0.004, 4.129, -12.119], [-9.963, 2.738, -12.034], [-3.944, 4.363, -12.036], [-6.019, 1.498, -10.096], [-12.038, 5.6, -10.096], [-10.05, 1.37, -10.021], [-4.031, 5.728, -10.02], [-1.988, 1.369, -10.021], [-8.008, 0.052, -10.018], [-2.0, 2.833, -8.037], [-8.02, 4.262, -8.036], [-10.037, 2.832, -8.036], [-6.018, 2.839, -8.034], [-4.016, 4.263, -8.037], [0.002, 4.257, -8.035], [-2.007, 1.419, -6.02], [-10.033, 1.419, -6.02], [-6.02, 1.419, -6.02], [0.0, 0.0, -6.02], [-8.027, 0.0, -6.02], [-4.013, 0.0, -6.02], [0.0, 4.257, -4.013], [-8.027, 4.257, -4.013], [-4.013, 4.257, -4.013], [-10.033, 2.838, -4.013], [-6.02, 2.838, -4.013], [-2.007, 2.838, -4.013], [-10.033, 1.419, -2.007], [-6.02, 1.419, -2.007], [-2.007, 1.419, -2.007], [-8.027, 0.0, -2.007], [-4.013, 0.0, -2.007], [0.0, 0.0, -2.007], [-8.027, 4.257, 0.0], [-4.013, 4.257, 0.0], [0.0, 4.257, 0.0], [-6.02, 2.838, 0.0], [-2.007, 2.838, 0.0], [-10.033, 2.838, 0.0], [-6.02, 1.419, 2.007], [-2.007, 1.419, 2.007], [-10.033, 1.419, 2.007], [-4.013, 0.0, 2.007], [0.0, 0.0, 2.007], [-8.027, 0.0, 2.007], [-4.013, 4.257, 4.013], [0.0, 4.257, 4.013], [-8.027, 4.257, 4.013], [-2.007, 2.838, 4.013], [-10.033, 2.838, 4.013], [-6.02, 2.838, 4.013], [-2.007, 1.419, 6.02], [-10.033, 1.419, 6.02], [-6.02, 1.419, 6.02], [0.0, 0.0, 6.02], [-8.027, 0.0, 6.02], [-4.013, 0.0, 6.02], [-8.028, 4.256, 8.036], [-4.01, 4.263, 8.036], [-12.046, 4.262, 8.036], [-2.009, 2.838, 8.036], [-10.029, 2.832, 8.036], [-6.026, 2.832, 8.037], [-0.021, 0.049, 10.019], [-10.018, 1.366, 10.02], [-3.998, 0.05, 10.02], [-6.041, 1.366, 10.02], [-8.029, 5.597, 10.099], [-2.009, 1.494, 10.097], [-10.103, 2.739, 12.03], [-4.081, 4.349, 12.027], [-11.978, 4.353, 12.029], [-5.957, 2.737, 12.03], [-8.03, 4.124, 12.121], [-2.009, 2.961, 12.124], [-10.862, 2.079, 14.333], [-4.839, 5.006, 14.332], [-11.203, 5.004, 14.333], [-5.184, 2.083, 14.333], [-8.023, 5.051, 14.412], [-2.003, 2.042, 14.416], [-8.021, 2.114, 14.688], [-2.0, 4.967, 14.692], [-9.631, 3.62, 15.97], [-3.615, 3.469, 15.975], [-6.417, 3.622, 15.97], [-0.393, 3.466, 15.974], [-9.652, 0.599, 15.992], [-3.63, 0.812, 15.992], [-6.395, 0.597, 15.99], [-0.378, 0.812, 15.992], [-8.024, 2.116, 17.493], [-2.005, 4.97, 17.495], [-2.005, 2.13, 17.479], [-8.024, 4.957, 17.477], [-5.081, 2.133, 17.614], [-11.099, 4.95, 17.615], [-4.951, 4.95, 17.616], [-10.97, 2.133, 17.615], [-8.022, 4.958, 19.978], [-5.007, 4.964, 20.098], [-2.002, 4.957, 19.983], [-11.037, 4.964, 20.098], [-8.022, 2.125, 19.982], [-5.018, 2.119, 20.097], [-2.002, 2.124, 19.979], [-11.026, 2.119, 20.098], [-6.582, 3.546, 21.594], [-3.447, 3.542, 21.593], [-0.562, 3.542, 21.594], [-9.466, 3.545, 21.593], [-6.592, 0.705, 21.594], [-3.437, 0.708, 21.594], [-0.572, 0.709, 21.594], [-9.456, 0.704, 21.593], [-8.025, 4.958, 23.207], [-5.018, 4.966, 23.092], [-2.006, 4.959, 23.202], [-11.03, 4.966, 23.091], [-8.025, 2.126, 23.203], [-5.011, 2.121, 23.092], [-2.005, 2.128, 23.207], [-11.038, 2.122, 23.092]]}, "structure_relaxed_in_r2scan": {"lattice_angstrom": [[0.0, 5.676, 0.0], [-12.04, 0.0, 0.0], [-2.015, -0.004, 43.032]], "species": ["Ga", "Ga", "Ga", "Ga", "Ga", "Ga", "Ga", "Ga", "Cu", "Cu", "Cu", "Cu", "Cu", "Cu", "Cu", "Cu", "Ga", "Ga", "Ga", "Ga", "Ga", "Ga", "Ga", "Ga", "Ge", "Ge", "Ge", "Ge", "Ge", "Ge", "Ge", "Ge", "Ge", "Ge", "Ge", "Ge", "Ge", "Ge", "Ge", "Ge", "Ge", "Ge", "Ge", "Ge", "Ge", "Ge", "Ge", "Ge", "Ge", "Ge", "Ge", "Ge", "Ge", "Ge", "Ge", "Ge", "Ge", "Ge", "Ge", "Ge", "Ge", "Ge", "Ge", "Ge", "Ge", "Ge", "Ge", "Ge", "Ge", "Ge", "Ge", "Ge", "Ge", "Ge", "Ge", "Ge", "Ge", "Ge", "Ge", "Ge", "Ge", "Ge", "Ge", "Ge", "Ge", "Ge", "Ge", "Ge", "Ge", "Ge", "Ge", "Ge", "Ge", "Ge", "Ge", "Ge", "Ge", "Ge", "Ge", "Ge", "Ge", "Ge", "Ga", "Ga", "Ga", "Ga", "Ga", "Ga", "Ga", "Ga", "Cu", "Cu", "Cu", "Cu", "Cu", "Cu", "Cu", "Cu", "Ga", "Ga", "Ga", "Ga", "Ga", "Ga", "Ga", "Ga", "Ga", "Ga", "Ga", "Ga", "Ga", "Ga", "Ga", "Ga", "Cu", "Cu", "Cu", "Cu", "Cu", "Cu", "Cu", "Cu", "Ga", "Ga", "Ga", "Ga", "Ga", "Ga", "Ga", "Ga"], "cartesian_positions_angstrom": [[-9.108, 2.129, -17.542], [-3.088, 4.962, -17.542], [-8.933, 4.962, -17.541], [-2.911, 2.13, -17.54], [-6.012, 2.164, -17.384], [0.008, 4.929, -17.385], [-6.011, 4.982, -17.468], [0.01, 2.109, -17.468], [-7.646, 0.841, -15.965], [-1.627, 0.576, -15.965], [-7.672, 3.445, -15.925], [-4.377, 0.841, -15.968], [-10.396, 0.576, -15.967], [-1.65, 3.649, -15.924], [-4.352, 3.445, -15.928], [-10.374, 3.647, -15.928], [0.009, 2.124, -14.825], [-6.011, 4.97, -14.826], [-2.798, 2.063, -14.317], [-8.819, 5.031, -14.317], [-6.01, 2.064, -14.444], [0.01, 5.031, -14.442], [-9.23, 2.064, -14.318], [-3.21, 5.03, -14.317], [-2.086, 2.735, -12.014], [-8.106, 4.359, -12.014], [-6.016, 2.97, -12.12], [0.003, 4.124, -12.119], [-9.95, 2.732, -12.016], [-3.93, 4.363, -12.014], [-6.019, 1.511, -10.084], [-12.039, 5.586, -10.084], [-10.055, 1.362, -10.013], [-4.035, 5.735, -10.013], [-1.983, 1.363, -10.013], [-8.003, 0.058, -10.014], [-2.0, 2.832, -8.035], [-8.02, 4.264, -8.036], [-10.039, 2.832, -8.035], [-6.019, 2.852, -8.028], [-4.019, 4.265, -8.036], [0.001, 4.244, -8.029], [-2.007, 1.419, -6.02], [-10.033, 1.419, -6.02], [-6.02, 1.419, -6.02], [0.0, 0.0, -6.02], [-8.027, 0.0, -6.02], [-4.013, 0.0, -6.02], [0.0, 4.257, -4.013], [-8.027, 4.257, -4.013], [-4.013, 4.257, -4.013], [-10.033, 2.838, -4.013], [-6.02, 2.838, -4.013], [-2.007, 2.838, -4.013], [-10.033, 1.419, -2.007], [-6.02, 1.419, -2.007], [-2.007, 1.419, -2.007], [-8.027, 0.0, -2.007], [-4.013, 0.0, -2.007], [0.0, 0.0, -2.007], [-8.027, 4.257, 0.0], [-4.013, 4.257, 0.0], [0.0, 4.257, 0.0], [-6.02, 2.838, 0.0], [-2.007, 2.838, 0.0], [-10.033, 2.838, 0.0], [-6.02, 1.419, 2.007], [-2.007, 1.419, 2.007], [-10.033, 1.419, 2.007], [-4.013, 0.0, 2.007], [0.0, 0.0, 2.007], [-8.027, 0.0, 2.007], [-4.013, 4.257, 4.013], [0.0, 4.257, 4.013], [-8.027, 4.257, 4.013], [-2.007, 2.838, 4.013], [-10.033, 2.838, 4.013], [-6.02, 2.838, 4.013], [-2.007, 1.419, 6.02], [-10.033, 1.419, 6.02], [-6.02, 1.419, 6.02], [0.0, 0.0, 6.02], [-8.027, 0.0, 6.02], [-4.013, 0.0, 6.02], [-8.027, 4.245, 8.034], [-4.007, 4.265, 8.04], [-12.047, 4.265, 8.04], [-2.007, 2.85, 8.033], [-10.028, 2.83, 8.039], [-6.027, 2.831, 8.039], [-0.023, 0.057, 10.024], [-10.012, 1.363, 10.023], [-3.991, 0.057, 10.024], [-6.043, 1.363, 10.024], [-8.027, 5.584, 10.095], [-2.007, 1.511, 10.095], [-10.114, 2.734, 12.029], [-4.094, 4.358, 12.027], [-11.957, 4.358, 12.028], [-5.937, 2.734, 12.03], [-8.026, 4.124, 12.136], [-2.006, 2.968, 12.139], [-10.816, 2.057, 14.335], [-4.797, 5.031, 14.335], [-11.252, 5.031, 14.336], [-5.233, 2.057, 14.336], [-8.024, 5.02, 14.471], [-2.004, 2.069, 14.473], [-8.025, 2.125, 14.871], [-2.004, 4.961, 14.871], [-9.696, 3.648, 15.956], [-3.677, 3.44, 15.956], [-6.354, 3.648, 15.955], [-0.332, 3.44, 15.956], [-9.662, 0.57, 15.994], [-3.642, 0.842, 15.993], [-6.388, 0.57, 15.994], [-0.368, 0.841, 15.994], [-8.026, 2.105, 17.509], [-2.006, 4.982, 17.509], [-2.005, 2.167, 17.416], [-8.024, 4.92, 17.416], [-5.102, 2.124, 17.581], [-11.122, 4.964, 17.582], [-4.927, 4.963, 17.581], [-10.947, 2.123, 17.582], [-8.023, 4.955, 19.968], [-5.009, 4.958, 20.075], [-2.005, 4.96, 19.994], [-11.039, 4.958, 20.074], [-8.024, 2.126, 19.994], [-5.02, 2.127, 20.074], [-2.004, 2.13, 19.968], [-11.028, 2.127, 20.075], [-6.572, 3.542, 21.542], [-3.458, 3.543, 21.542], [-0.552, 3.543, 21.542], [-9.477, 3.543, 21.542], [-6.574, 0.704, 21.542], [-3.455, 0.706, 21.543], [-0.554, 0.706, 21.542], [-9.474, 0.704, 21.543], [-8.024, 4.958, 23.088], [-5.02, 4.959, 23.005], [-2.005, 4.956, 23.109], [-11.03, 4.959, 23.006], [-8.025, 2.13, 23.11], [-5.01, 2.127, 23.007], [-2.004, 2.129, 23.088], [-11.04, 2.127, 23.005]]}}], "notes_on_the_results": {"notes": ["at hole barriers under 0.02 eV the Fermi level is inside r²SCAN's own valence band, whose holes may hold the barrier up"]}, "run_times": ["structure search with the learned potential PET-MAD, 5 runs (94 to 192 atoms): 518 to 1,124 s each on 16 vCPUs (AMD EPYC).", "r²SCAN relaxation in our DFT code, 3 runs (94 to 150 atoms): 88 to 320 s each on 16 vCPUs (Intel Xeon).", "r²SCAN single point in our DFT code (94 atoms): 563 s on 16 vCPUs (AMD EPYC).", "r²SCAN relaxation in our DFT code (192 atoms): 155 s on 60 vCPUs (AMD EPYC).", "r²SCAN single point in our DFT code, 2 runs (150 to 192 atoms): 118 to 132 s each on 60 vCPUs (AMD EPYC).", "r²SCAN single point in our DFT code (95 atoms): 132 s on 16 vCPUs (AMD EPYC)."]}